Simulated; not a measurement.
{"title": "SiF₄(g) → SiF₃* + F*, at two neighbouring atoms of a step's edge (bare Si and bare Si) on otherwise H-covered 4H-SiC(000-1) with bilayer steps", "sort": "dissociative adsorption", "process": "epitaxy on 4H-SiC from the vapour, or its doping, pretreatment or contamination", "equation": "SiF₄(g) → SiF₃* + F*", "surface": "H-covered 4H-SiC(000-1) with bilayer steps: the face that ends in C, with a strip of the top bilayer, four zigzag chains wide, that runs along ⟨11-20⟩ and repeats every eight. The slab is two atomic layers thinner between the strips. The site is at the edge that ends in atoms with one dangling bond each. At the other edge, a top atom of Si is bonded to the lower terrace, and one of C bears two H. The terraces are far narrower than an off-axis wafer's, and only one of the polytype's two sorts of bilayer is on top. Each dangling bond bears H, except at the reacting site. The site is two neighbouring atoms of a step's edge (Si and Si), which are bare. What it costs to uncover a site isn't counted. In the equation, * marks a group on the surface.", "molecules": ["silicon tetrafluoride"], "series": [{"series": "dissociative adsorption, as the face changes (reaction: SiF₄(g) → SiF₃* + F*; crystal: 4H-SiC; cover of the other sites: H)", "what_changes": "the face", "here": "(000-1) with bilayer steps, at two neighbouring atoms of a step's edge (bare Si and bare Si)"}, {"series": "dissociative adsorption, as the reaction changes (crystal: 4H-SiC; face: (000-1) with bilayer steps; cover of the other sites: H; at two neighbouring atoms of a step's edge (bare Si and bare Si))", "what_changes": "the reaction", "here": "SiF₄(g) → SiF₃* + F*"}, {"series": "dissociative adsorption, as the site changes (reaction: SiF₄(g) → SiF₃* + F*; crystal: 4H-SiC; face: (000-1) with bilayer steps; cover of the other sites: H)", "what_changes": "the site", "here": "at two neighbouring atoms of a step's edge (bare Si and bare Si)"}], "method": {"slab": "The slab has 6 atomic layers, and was built at the bulk's r²SCAN+rVV10 lattice constants. Its lowest two layers are held, as is the underside's ending of H. The top's reconstruction and cover were chosen, and weren't tested against others. For this record DFT relaxed all but the 96 held atoms of the slab's 230 (Si₈₀C₈₀H₇₀), in a periodic cell of 12.30 by 21.30 Å at 90° (2.62 nm²) that is 22.5 Å high.", "dft": "Plane-wave PAW DFT in our DFT code, with a cutoff of 570 eV (around which the plane waves fade out), the single k-point (0.25, 0.25), Gaussian smearing of 0.02 eV and a dipole correction. Each gas is one molecule in a box, at the same cutoff. Structures were converged on r²SCAN+rVV10's own forces, to 0.03 eV/Å unless a doubt says otherwise, by our optimiser, in which a learned potential only chooses the next point. Each energy is then a single point with a search for lower electronic states, magnetic ones included. The values in HSE06-D3(BJ), rev-vdW-DF2 and RPBE are such single points on r²SCAN+rVV10's structures, and not those methods' own minima or saddles. RPBE has no dispersion term, so can put a state that dispersion binds, as it does a large adsorbed molecule, far too high.", "search": "Paths were searched with the potential PET-MAD (PET-MAD-S 1.6, learned from r²SCAN without spin), with D3(BJ) added. From 2 choices of reacting atoms it relaxed 284 poses with the bonds half made, tried to climb from 2 of them to saddles, and drove the bonds from 30 other starts, and found 30 paths, repeats included. 2 of the lowest paths were then tried in DFT. The record gives one that runs downhill from the gas if there is one, and otherwise the lowest, preferring those without side reactions. Each saddle has a negative curvature in DFT, and was followed down on both sides. A lower path, or another reaction altogether, may exist. Any barrier between the gas and the path's start wasn't searched for in DFT.", "zero_point_terms": "They are harmonic, from the vibrations of 15 atoms at and around the reacting bonds, with all the others held. Each is for r²SCAN+rVV10's own states, and needn't suit a method whose value is between others.", "warnings": "The optimiser's points go through the program's interface for dynamics, which can warn of a trajectory's energy whenever the search jumps to an unrelated structure. A real change of electronic state at a given structure shows against its single point, and is then listed as a doubt."}, "known_errors": ["This sort of step missed our check against measurements. Against 3 measured activation energies of hydrides' and HCl's sticking on Si(001) and Ge(001), with zero-point terms added and the lowest of our mechanisms for each, r²SCAN+rVV10 was off by 0.33 eV on average (98% of their mean size), and too low in each. On the same structures the error was 0.26 eV (77%) in HSE06-D3(BJ), 0.21 eV (62%) in rev-vdW-DF2, 0.19 eV (57%) in RPBE. An apparent activation energy of sticking is only a rough measure of the saddle's energy from the gas.", "In 94 random steps of this kind, a second search with two to four times the tries found a path more than 0.1 eV lower, or one with no barrier, in 6, where barriers averaged 1.0 eV. Six slower ones hadn't ended, and neither search can find a mechanism that wasn't among its routes.", "On our structures, mostly of non-metals, VASP's single points repeated 133 of r²SCAN+rVV10's barriers to 0.008 eV on average (1% of their mean size), and 159 reaction energies to 0.012 eV (1%). A finer k-mesh moved such values by under 0.01 eV on average (under 1%), and by 0.17 eV at most.", "Energies are electronic ones, extrapolated to no smearing, with no zero-point, thermal or entropy terms and no spin–orbit coupling. They hold for this slab and coverage, and the slab's size wasn't varied for this case."], "doubts": ["Some of these results are doubtful; see the notes after them."], "reacting_bonds": {"site_and_mechanism": "SiF₃ goes to a surface Si atom and F to the other", "bonds_to_form": ["Si231–Si19", "F232–Si18"], "bonds_to_break": ["Si231–F232"]}, "outcome": "One saddle was found on the path.", "values": [{"quantity": "barrier", "definition": "The energy of the saddle less that of the path's start.", "eV": {"r²SCAN+rVV10": 0.29, "HSE06-D3(BJ)": 0.31, "rev-vdW-DF2": 0.09, "RPBE": 0.33}, "agreement": "The slab's 3 methods with dispersion span 0.22 eV, or 76% of r²SCAN+rVV10's value.", "zero_point_term_to_add_eV": {"r²SCAN+rVV10": -0.03}}, {"quantity": "saddle's energy from the gas", "definition": "The energy of the saddle less that of the reactants apart. It's negative where the saddle lies below the gas's level.", "eV": {"r²SCAN+rVV10": -0.01, "HSE06-D3(BJ)": -0.03, "rev-vdW-DF2": -0.17, "RPBE": 0.41}, "agreement": "The slab's 3 methods with dispersion agree on the sign, and span 0.16 eV.", "zero_point_term_to_add_eV": {"r²SCAN+rVV10": -0.02}}, {"quantity": "reverse barrier", "definition": "The energy of the saddle less that of the path's end.", "eV": {"r²SCAN+rVV10": 3.09, "HSE06-D3(BJ)": 3.3, "rev-vdW-DF2": 2.92, "RPBE": 2.72}, "agreement": "The slab's 3 methods with dispersion span 0.38 eV, or 12% of r²SCAN+rVV10's value.", "zero_point_term_to_add_eV": {"r²SCAN+rVV10": -0.06}}, {"quantity": "largest rise", "definition": "Each method's own largest rise from one state to a later one, between the reactants and the products, among the states that it calculated. In r²SCAN+rVV10 it's from the path's start to the saddle.", "eV": {"r²SCAN+rVV10": 0.29, "HSE06-D3(BJ)": 0.31, "rev-vdW-DF2": 0.09, "RPBE": 0.41}, "agreement": "The slab's 3 methods with dispersion span 0.22 eV, or 76% of r²SCAN+rVV10's value.", "zero_point_term_to_add_eV": {"r²SCAN+rVV10": -0.03}}, {"quantity": "adsorption energy", "definition": "The energy of the path's start less that of the reactants apart. It's negative where the gas binds, before it reacts. Only places near the reacting sites were searched.", "eV": {"r²SCAN+rVV10": -0.3, "HSE06-D3(BJ)": -0.34, "rev-vdW-DF2": -0.26, "RPBE": 0.08}, "agreement": "The slab's 3 methods with dispersion agree on the sign, and span 0.08 eV, or 27% of r²SCAN+rVV10's value. RPBE, without dispersion, has the opposite sign to r²SCAN+rVV10.", "zero_point_term_to_add_eV": {"r²SCAN+rVV10": 0.02}}, {"quantity": "reaction energy", "definition": "The energy of the path's end less that of the reactants apart. It's negative where the step releases energy. The product is the minimum in which this path ends, and may not be the lowest.", "eV": {"r²SCAN+rVV10": -3.1, "HSE06-D3(BJ)": -3.33, "rev-vdW-DF2": -3.08, "RPBE": -2.32}, "agreement": "The slab's 3 methods with dispersion agree on the sign, and span 0.25 eV, or 8% of r²SCAN+rVV10's value. RPBE, without dispersion, has the same sign as r²SCAN+rVV10.", "zero_point_term_to_add_eV": {"r²SCAN+rVV10": 0.04}}], "rate_constants": {"about": "log₁₀ of rates in s⁻¹ over one saddle at one site, by harmonic transition-state theory. Each takes its method's energies, and r²SCAN+rVV10's quantum vibrations of the atoms that the zero-point terms cover, with those under 50 cm⁻¹ raised to that. The spread is that of the methods with dispersion. It isn't the whole error, since tunnelling, other paths, anharmonic motion and the other atoms' entropy are left out. None is given where a barrier is too low for the theory, or from a molecule that the method binds by under 3kT. They haven't been checked against measurements, and aren't rates of growth or etching.", "tables": [{"of": "From the gas over the saddle. It's for a free site and an ideal gas at 1 Torr, and holds while adsorbed molecules mostly desorb again. None is given where they would mostly fill the site.", "rates": [{"celsius": 1100, "log10_per_second": {"r²SCAN+rVV10": 3.0, "HSE06-D3(BJ)": 3.0, "rev-vdW-DF2": 3.5, "RPBE": 1.4}, "spread_in_decades": 0.5}, {"celsius": 1350, "log10_per_second": {"r²SCAN+rVV10": 3.1, "HSE06-D3(BJ)": 3.2, "rev-vdW-DF2": 3.6, "RPBE": 1.8}, "spread_in_decades": 0.5}, {"celsius": 1600, "log10_per_second": {"r²SCAN+rVV10": 3.2, "HSE06-D3(BJ)": 3.3, "rev-vdW-DF2": 3.6, "RPBE": 2.1}, "spread_in_decades": 0.4}]}, {"of": "Backwards from the path's end over the saddle.", "rates": [{"celsius": 1100, "log10_per_second": {"r²SCAN+rVV10": 2.7, "HSE06-D3(BJ)": 1.9, "rev-vdW-DF2": 3.4, "RPBE": 4.1}, "spread_in_decades": 1.5}, {"celsius": 1350, "log10_per_second": {"r²SCAN+rVV10": 4.5, "HSE06-D3(BJ)": 3.8, "rev-vdW-DF2": 5.0, "RPBE": 5.6}, "spread_in_decades": 1.2}, {"celsius": 1600, "log10_per_second": {"r²SCAN+rVV10": 5.7, "HSE06-D3(BJ)": 5.2, "rev-vdW-DF2": 6.2, "RPBE": 6.7}, "spread_in_decades": 1.0}]}]}, "notes": ["In the potential, 24 of the 30 paths that were found reached the product with no saddle.", "rev-vdW-DF2's values are less sure, since the program warned of the path's start (changed order).", "RPBE's values are less sure, since the program warned of the surface before the step and the path's start (changed order)."], "states": {"about": "All of these are r²SCAN+rVV10's, unless a key names another method. An atom's number is its place in the cell, and a bonded neighbour is any atom within about 1.3 times the sum of the covalent radii, which at a saddle can be a mere contact. Energies count from the surface before the step, with any arriving gas far away. An imaginary wavenumber is from DFT's curvature along a direction that the optimiser's model gave, so its size is a lower limit. Stiff vibrations are the harmonic ones above 1300 cm⁻¹, of the atoms around the reacting bonds alone. Atoms' moments are Hirshfeld's. A slab's gap and edges are those of the whole thin slab at its k-points, surface states and underside included, so they aren't the material's own. Those points omit Γ, so they can overstate even the slab's gap, and serve only to compare states. Where a molecule has no bound empty level, its LUMO is a state of its box. The dipole is the whole cell's, and is positive where its positive end is on top.", "in_order": [{"state": "the surface before the step", "is": "a minimum", "stiff_vibrations_per_cm": [3013, 3014, 3021], "bonded_neighbours_Å": {"Si18": "C1 1.87, C2 1.87, C46 1.88", "Si19": "C3 1.87, C2 1.87, C47 1.88"}, "bader_charges_e": {"Si18": 2.15, "Si19": 2.15}, "moments_muB": {"cell": 2.0, "Si19": 0.6, "Si18": 0.6, "C2": 0.11}, "gap_eV": {"r²SCAN+rVV10": 1.71, "HSE06-D3(BJ)": 2.13}, "band_edges_from_the_vacuum_eV": {"r²SCAN+rVV10": {"highest_filled": -3.64, "lowest_empty": -1.94}, "HSE06-D3(BJ)": {"highest_filled": -3.94, "lowest_empty": -1.81}}, "dipole_e_Å": 2.48}, {"state": "the arriving gas", "is": "a molecule of SiF₄", "lengths_Å": {"Si231–F232": 1.56}, "bonded_neighbours_Å": {"Si231": "F235 1.56, F234 1.56, F233 1.56, F232 1.56", "F232": "Si231 1.56"}, "bader_charges_e": {"Si231": 3.4, "F232": -0.85}, "homo_lumo_gap_eV": {"r²SCAN+rVV10": 10.54, "HSE06-D3(BJ)": 11.55}}, {"state": "the path's start", "is": "a minimum", "energy_eV": -0.3, "lengths_Å": {"Si231–Si19": 3.76, "F232–Si18": 3.72, "Si231–F232": 1.56}, "stiff_vibrations_per_cm": [3016, 3020, 3023], "bonded_neighbours_Å": {"Si18": "C1 1.87, C2 1.87, C46 1.88", "Si19": "C3 1.87, C2 1.87, C47 1.88", "Si231": "F232 1.56, F234 1.56, F235 1.56, F233 1.57", "F232": "Si231 1.56"}, "bader_charges_e": {"Si18": 2.16, "Si19": 2.16, "Si231": 3.39, "F232": -0.87, "sum over the atoms from the gas": -0.07}, "moments_muB": {"cell": 2.0, "Si18": 0.59, "Si19": 0.54, "C2": 0.11}, "gap_eV": {"r²SCAN+rVV10": 1.56, "HSE06-D3(BJ)": 2.01}, "dipole_e_Å": 2.4}, {"state": "the saddle", "is": "a saddle", "energy_eV": -0.01, "lengths_Å": {"Si231–Si19": 2.93, "F232–Si18": 3.17, "Si231–F232": 1.59}, "angles_deg": {"F232–Si231–Si19": 83, "Si231–F232–Si18": 123}, "imaginary_wavenumber_per_cm": 377, "stiff_vibrations_per_cm": [3032, 3033, 3034], "bonded_neighbours_Å": {"Si18": "C2 1.84, C1 1.84, C46 1.85", "Si19": "C3 1.88, C2 1.88, C47 1.91", "Si231": "F234 1.59, F232 1.59, F235 1.59, F233 1.59", "F232": "Si231 1.59"}, "bader_charges_e": {"Si18": 2.37, "Si19": 2.01, "Si231": 3.26, "F232": -0.89, "sum over the atoms from the gas": -0.27}, "moments_muB": {"cell": 0.0, "Si18": 0.39, "Si19": -0.22}, "gap_eV": {"r²SCAN+rVV10": 0.43, "HSE06-D3(BJ)": 0.72}, "dipole_e_Å": 1.97}, {"state": "the path's end", "is": "a minimum", "energy_eV": -3.1, "lengths_Å": {"Si231–Si19": 2.38, "F232–Si18": 1.62, "Si231–F232": 3.13}, "stiff_vibrations_per_cm": [3003, 3011, 3018], "bonded_neighbours_Å": {"Si18": "F232 1.62, C1 1.85, C2 1.85, C46 1.86", "Si19": "C3 1.87, C2 1.87, C47 1.89, Si231 2.38", "Si231": "F234 1.59, F233 1.59, F235 1.59, Si19 2.38", "F232": "Si18 1.62"}, "bader_charges_e": {"Si18": 3.04, "Si19": 2.62, "Si231": 2.06, "F232": -0.89, "sum over the atoms from the gas": -1.45}, "gap_eV": {"r²SCAN+rVV10": 3.28, "HSE06-D3(BJ)": 3.88}, "dipole_e_Å": 2.09}]}, "structures": {"about": "Positions in Å of the reacting groups and the atoms that hold them, with the vacuum along +z. The slab is periodic in its plane, so two bonded atoms may be printed a cell apart. The minima and saddles are r²SCAN+rVV10's.", "the path's start": "C1 1.53 9.73 13.13; C2 4.61 9.71 13.13; C3 7.70 9.73 13.13; Si18 3.06 8.86 12.50; Si19 6.16 8.87 12.50; C46 3.07 8.88 10.62; C47 6.15 8.88 10.62; Si231 6.17 6.03 14.96; F232 4.71 6.13 14.42; F233 6.16 5.08 16.20; F234 7.12 5.40 13.89; F235 6.69 7.42 15.44", "the saddle": "C1 1.51 9.74 13.13; C2 4.61 9.68 13.14; C3 7.70 9.74 13.13; Si18 3.05 8.97 12.46; Si19 6.18 8.82 12.55; C46 3.07 8.89 10.61; C47 6.15 8.87 10.65; Si231 5.96 6.66 14.53; F232 4.47 6.58 13.97; F233 5.80 5.65 15.76; F234 7.07 5.87 13.72; F235 6.36 7.96 15.35", "the path's end": "C1 1.54 9.74 13.12; C2 4.60 9.76 13.12; C3 7.70 9.74 13.13; Si18 3.07 8.91 12.50; Si19 6.15 8.87 12.54; C46 3.07 8.87 10.64; C47 6.15 8.86 10.65; Si231 6.10 6.95 13.94; F232 3.12 7.41 13.11; F233 5.51 5.54 13.52; F234 7.53 6.59 14.54; F235 5.26 7.40 15.22"}, "notes_on_the_results": {"doubts": ["Another proposed path, which might be lower, came to nothing in DFT. The path has a hump, at which no saddle was found.", "The total spin changes between the path's start and the saddle. The crossing between the spin states wasn't calculated, and may lie higher or slow the step.", "The single point of the surface before the step has a force of 0.11 eV/Å, where the run that made its structure had 0.02.", "The program warned of the electronic state or energy of the surface before the step (changed order).", "The single point of the path's start has a force of 0.11 eV/Å, where the run that made its structure had 0.03.", "The program warned of the electronic state or energy of the saddle (changed order)."]}, "run_times": ["relaxations with the learned potential PET-MAD and D3(BJ) (230 atoms): 50 s on 8 vCPUs (Intel Xeon).", "r²SCAN+rVV10 relaxation in our DFT code, with the learned potential PET-MAD choosing the steps, 8 runs (230 to 235 atoms): 155 to 1,400 s each on 16 vCPUs (AMD EPYC, Intel Xeon).", "r²SCAN+rVV10 single point in our DFT code, with a search for lower electronic states, 11 runs (230 to 235 atoms): 311 to 888 s each on 16 vCPUs (AMD EPYC, AMD EPYC 9755, Intel Xeon).", "search for the step's paths with the learned potential PET-MAD and D3(BJ), 2 runs (235 atoms): 1,843 to 4,097 s each on 16 vCPUs (AMD EPYC).", "r²SCAN+rVV10 relaxation of a molecule in our DFT code, with the learned potential PET-MAD choosing the steps (5 atoms): 40 s on 8 vCPUs (Intel Xeon).", "r²SCAN+rVV10 single point of a molecule in our DFT code, with a search for lower electronic states (5 atoms): 40 s on 8 vCPUs (Intel Xeon).", "r²SCAN+rVV10 search for saddles and their ends in our DFT code, with the learned potential PET-MAD choosing the steps, 2 runs (235 atoms): 33,582 to 54,086 s each on 16 vCPUs (Intel Xeon).", "search for the lowest product with the learned potential PET-MAD and D3(BJ) (235 atoms): 504 s on 16 vCPUs (AMD EPYC).", "rev-vdW-DF2 single point of a molecule in our DFT code, with a search for lower electronic states (5 atoms): 17 s on 8 vCPUs (Intel Xeon).", "RPBE single point of a molecule in our DFT code, with a search for lower electronic states (5 atoms): 15 s on 8 vCPUs (AMD EPYC 9755).", "HSE06-D3(BJ) single point of a molecule in our DFT code, with a search for lower electronic states (5 atoms): 32 s on 8 vCPUs (AMD EPYC 9755).", "ωB97M-V single point of a molecule in our DFT code, with a search for lower electronic states (5 atoms): 100 s on 8 vCPUs (AMD EPYC 9755).", "rev-vdW-DF2 single point in our DFT code, with a search for lower electronic states, 3 runs (230 to 235 atoms): 233 to 536 s each on 16 vCPUs (AMD EPYC, Intel Xeon).", "RPBE single point in our DFT code, with a search for lower electronic states, 3 runs (230 to 235 atoms): 120 to 466 s each on 16 vCPUs (AMD EPYC, Intel Xeon, Intel Xeon 6975P-C).", "HSE06-D3(BJ) single point in our DFT code, with a search for lower electronic states, 3 runs (230 to 235 atoms): 33 to 38 s each on one H100.", "ωB97M-V single point in our DFT code, with a search for lower electronic states, 3 runs (230 to 235 atoms): 105 to 166 s each on one H100.", "r²SCAN+rVV10 force constants by finite differences in our DFT code, 6 runs (230 to 235 atoms): 1,505 to 15,879 s each on 16 vCPUs (AMD EPYC, Intel Xeon).", "r²SCAN+rVV10 force constants by finite differences in our DFT code (5 atoms): 202 s on 8 vCPUs (AMD EPYC 9755).", "rev-vdW-DF2 single points on 3 structures in our DFT code, with a search for lower electronic states (235 atoms): 528 s on 16 vCPUs (AMD EPYC).", "RPBE single points on 3 structures in our DFT code, with a search for lower electronic states (235 atoms): 1,065 s on 16 vCPUs (Intel Xeon).", "HSE06-D3(BJ) single points on 3 structures in our DFT code, with a search for lower electronic states (235 atoms): 106 s on one H100."]}